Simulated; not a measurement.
{"formula": "CaGeO3", "space_group": "R-3", "property": "electric field gradients and quadrupole couplings", "method": {"name": "r²SCAN", "program": "dft", "known_error": "In our tests on 74 crystals, 83 quadrupole couplings of various elements lay typically 10% from the measured ones, and within 25% four times in five, though small ones can be far off."}, "notes": ["The gradients are for atoms at rest. Vzz is the tensor's principal value of largest size. A coupling is the size of eQVzz/h, for the isotope's tabulated quadrupole moment Q (Stone, IAEA, INDC(NDS)-0833, 2021).", "The remaining notes are on the crystal's structure and ground state.", "The gap in r²SCAN is typically 20 to 30% too narrow, by our tests."], "caution": "Some of these results are doubtful; see the notes after them.", "structure": {"cell": {"a": 5.146, "c": 15.143}, "sites": [["Ca", "6c", 0, 0, 0.1352], ["Ge", "6c", 0, 0, 0.3408], ["O", "18f", 0.0098, 0.398, 0.9287]], "relaxed_in": "r²SCAN", "starting_structure": "a calculated one from the Open Quantum Materials Database"}, "values": {"sites": {"Ca": {"Vzz_1e21_V_per_m2": 0.113, "asymmetry": 0.0, "isotope": "43Ca", "quadrupole_coupling_size_MHz": 0.111, "highest_NQR_line_MHz": 0.024}, "Ge": {"Vzz_1e21_V_per_m2": 0.83, "asymmetry": 0.0, "isotope": "73Ge", "quadrupole_coupling_size_MHz": 3.92, "highest_NQR_line_MHz": 0.653}, "O": {"Vzz_1e21_V_per_m2": 7.04, "asymmetry": 0.87, "Vzz_axis": "at right angles to c", "isotope": "17O", "quadrupole_coupling_size_MHz": 4.36, "highest_NQR_line_MHz": 1.18}}}, "ground_state": {"method": "r²SCAN", "program": "dft", "energy_above_hull_meV_per_atom": 83, "magnetic_order": "none"}, "notes_on_the_results": {"notes": ["By Löwdin's projections, O's p orbital along the axis of Vzz holds 1.56 electrons, and the two across it 1.74 each on average. These counts move charge from anions to cations, so they compare only between sites with like neighbours, and to about 0.03 electron. In our tests an imbalance of under 0.2 electron followed the gradient poorly.", "Where the asymmetry is near 1, Vzz's sign and axis say little.", "The remaining notes are on the crystal's structure and ground state.", "The crystal lies 83 meV per atom above another structure of this formula, one from the Materials Project in space group I4_1/a."]}, "run_times": {"this_property": ["r²SCAN single point with electric field gradients (10 atoms, 7×7×7 k-mesh): 8 s on 4 vCPUs (AMD EPYC).", "r²SCAN single point (10 atoms, 7×7×7 k-mesh): 13 s on 4 vCPUs (AMD EPYC).", "Together these used 84 vCPU-seconds."]}}